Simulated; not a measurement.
{"material": "GaN with Sc on 41.7% of the cation sites, as a (0001) film at -3% biaxial strain", "wanted": "its permittivity, stiffness and piezoelectric constants", "series": ["GaN with n Sc on cation sites, in a cell of 48 formula units, as a film at -3% strain: the number n changes", "GaN with 20 Sc on cation sites, in a cell of 48 formula units, as a film: the strain changes"], "method": "Plane-wave PAW DFT in our DFT code, at 0 K, in a neutral periodic cell of 48 formula units, Ga28Sc20N48, with a smooth cutoff centred at 570 eV (510 in HSE06). Structures were searched with the learned potential PET-MAD, and relaxed on the forces of r²SCAN+rVV10. The cations are in one fixed quasi-random arrangement. The film is a bulk cell with no surfaces, whose plane is held at this strain from the same composition's stress-free wurtzite phase (positive is tensile). Its height is free. Values in r²SCAN, PBEsol and LDA are each relaxed again in that functional, on its own lattice. Gaps are between the last filled and the first empty level on four k-points that include Γ, after a search for lower electronic states, and HSE06's are on the r²SCAN+rVV10 structures. Optical permittivities and Born charges are by perturbation theory, on k-points that our DFT code refines. The ions' harmonic response, the stiffness and the Berry phases are by finite differences on a shifted 2×2×2 k-mesh.", "definitions": "Permittivities are relative and at fixed strain, stiffnesses are at fixed field, and piezoelectric constants are the proper ones. All are those of one domain, with no part from moving walls, hopping defects or a change of phase. Axis 3 is c, from a cation to the anion that it bonds along c, and the tensors are averaged about it. d33f = e33/C33 and e31f = e31 − e33·C13/C33 are a clamped film's, kt² = e33²/(e33² + ε₀·ε33·C33), and the sound speed is the longitudinal one at open circuit. Stiffnesses are the slopes of the stress in the strained state, and C13 is that of σ3. The effective polar frequency is that at which one vibration with all the Born charges' strength would give the ions' part of the permittivity. The shifts are means along axis 3, for a field or a strain along it, and linearity is tested only there. Coordinations are Hoppe's effective ones.", "known_errors": ["Mean errors of r²SCAN+rVV10 against measurements at room temperature, with marks that were set beforehand: undoped wurtzites' stiffness, 5% on 15 values (mark 10%); undoped wurtzites' piezoelectric constants, 17% on 6 values (mark 20%); undoped wurtzites' static permittivity, 8% on 5 values (mark 15%); d33 in wurtzite alloys other than AlScN, 57% on 4 values (mark 30%), which misses; their gain in d33, 37% on 6 changes with doping (mark 50%); wurtzites' optical permittivity, 12% on 11 values (mark 10%) and 37% on 5 changes with doping (mark 50%), which misses.", "For GaN alone, the sizes were off by these amounts: static permittivity +0 to +1% (2 values); stiffness −2 to +5% (5 values); optical permittivity +1% (1 value).", "Most alloys' measured values are films' or resonators', and laboratories differ by up to about half, so that error may not all be the method's. Strained films, GaN's piezoelectric constants and hosts other than AlN, GaN and ZnO weren't checked against measurements.", "Against denser k-meshes, in three alloys, the semilocal permittivities, stiffnesses and e33 moved by 0.2% at most, and the shears' e by under 2%.", "In 8 polar cells VASP, along our DFT code's patterns of shifts, differed on average by 12.6% in the ions' part of ε33, 1.2% in e33 and 0.3% in C33.", "In 12 nitride alloys, the standard deviation between two or three quasi-random arrangements was 0 to 8% in e33, 1 to 12% in d33f and 0 to 5% in ε33."], "phases": {"wurtzite": {"static_permittivity_33": {"r²SCAN+rVV10": 12.04, "r²SCAN": 12.12, "PBEsol": 12.73, "LDA": 12.4}, "static_permittivity_11": {"r²SCAN+rVV10": 10.5, "r²SCAN": 10.55, "PBEsol": 11.12, "LDA": 10.87}, "optical_permittivity_33": {"r²SCAN+rVV10": 5.95, "r²SCAN": 5.93, "PBEsol": 6.47, "LDA": 6.41}, "optical_permittivity_11": {"r²SCAN+rVV10": 5.76, "r²SCAN": 5.74, "PBEsol": 6.26, "LDA": 6.21}, "e33_C_per_m2": {"r²SCAN+rVV10": 0.92, "r²SCAN": 0.83, "PBEsol": 0.87, "LDA": 0.96}, "e31_C_per_m2": {"r²SCAN+rVV10": -0.65, "r²SCAN": -0.63, "PBEsol": -0.63, "LDA": -0.66}, "e15_C_per_m2": {"r²SCAN+rVV10": -0.45, "r²SCAN": -0.42, "PBEsol": -0.43, "LDA": -0.45}, "d33f_pm_per_V": {"r²SCAN+rVV10": 3.23, "r²SCAN": 2.91, "PBEsol": 3.22, "LDA": 3.4}, "e31f_C_per_m2": {"r²SCAN+rVV10": -1.09, "r²SCAN": -1.01, "PBEsol": -1.06, "LDA": -1.15}, "thickness_coupling_kt2_percent": {"r²SCAN+rVV10": 2.7, "r²SCAN": 2.2, "PBEsol": 2.4, "LDA": 2.9}, "C33_GPa": {"r²SCAN+rVV10": 284, "r²SCAN": 284, "PBEsol": 271, "LDA": 284}, "C11_GPa": {"r²SCAN+rVV10": 296, "r²SCAN": 296, "PBEsol": 282, "LDA": 296}, "C12_GPa": {"r²SCAN+rVV10": 159, "r²SCAN": 156, "PBEsol": 153, "LDA": 164}, "C13_GPa": {"r²SCAN+rVV10": 137, "r²SCAN": 133, "PBEsol": 132, "LDA": 144}, "C44_GPa": {"r²SCAN+rVV10": 57, "r²SCAN": 58, "PBEsol": 53, "LDA": 55}, "sound_speed_along_c_km_per_s": {"r²SCAN+rVV10": 7.62, "r²SCAN": 7.63, "PBEsol": 7.43, "LDA": 7.52}, "gap_eV": {"r²SCAN+rVV10": 3.23, "r²SCAN": 3.23, "PBEsol": 2.77, "LDA": 2.95, "HSE06": 4.05}, "lattice_constants_A": {"r²SCAN+rVV10": [3.233, 5.36], "r²SCAN": [3.237, 5.374], "PBEsol": [3.232, 5.36], "LDA": [3.204, 5.31]}, "what_explains_them_in_r²SCAN+rVV10": {"c_over_a": 1.658, "mean_u": 0.3754, "least_and_most_buckling_of_a_column_A": [0.56, 0.74], "volume_per_cation_site_A3": 24.26, "density_g_per_cm3": 5.025, "by_element": {"Ga": {"coordination": 4.0, "bond_A": 1.944, "bader_charge_e": 1.64, "born_charge_11_33_e": [2.69, 2.82], "shift_against_N_pm_per_MV_per_cm": 0.26, "shift_against_N_pm_per_percent_of_strain": 0.58}, "Sc": {"coordination": 4.0, "bond_A": 2.056, "bader_charge_e": 1.87, "born_charge_11_33_e": [3.09, 3.17], "shift_against_N_pm_per_MV_per_cm": 0.3, "shift_against_N_pm_per_percent_of_strain": 1.59}, "N": {"coordination": 3.9, "bond_A": 1.983, "bader_charge_e": -1.74, "born_charge_11_33_e": [-2.86, -2.96]}}, "mean_stress_in_the_plane_GPa": -8.7, "effective_polar_frequency_11_33_per_cm": [561, 512], "ions'_part_of_the_permittivity_33": {"linear": 6.09, "between fields of ±1 MV/cm": 6.09}, "with_the_ions_clamped": {"e33_C_per_m2": -1.05, "C33_GPa": 375}, "ions'_part_of_e33_C_per_m2": {"linear": 1.97, "between strains of ±0.5%": 1.97}}}}, "changes": {"from": "GaN with Sc on 41.7% of the cation sites, as a (0001) film at 0% biaxial strain", "the wurtzite phase's static permittivity along c": {"r²SCAN+rVV10": -1.74, "r²SCAN": -1.66, "PBEsol": -1.83, "LDA": -1.86, "methods_agree_on_the_sign": "yes"}, "the wurtzite phase's e33, in C/m²": {"r²SCAN+rVV10": -1.07, "r²SCAN": -1.03, "PBEsol": -1.09, "LDA": -1.15, "methods_agree_on_the_sign": "yes"}, "the wurtzite phase's d33 with its plane clamped, in pm/V": {"r²SCAN+rVV10": -6.7, "r²SCAN": -6.17, "PBEsol": -7.05, "LDA": -7.41, "methods_agree_on_the_sign": "yes"}, "the wurtzite phase's thickness coupling kt², in %": {"r²SCAN+rVV10": -11.2, "r²SCAN": -9.9, "PBEsol": -11.1, "LDA": -12.4, "methods_agree_on_the_sign": "yes"}, "the wurtzite phase's C33, in GPa": {"r²SCAN+rVV10": 83, "r²SCAN": 79, "PBEsol": 80, "LDA": 88, "methods_agree_on_the_sign": "yes"}}, "r²SCAN+rVV10_structure_of_the_wurtzite_phase": {"cell_A": [[9.699, 0.0, 0.0], [0.0, 11.199, 0.0], [0.0, 0.0, 10.721]], "fractional_positions": {"Ga": "0.9980 0.0030 0.9944; 0.1660 0.2449 0.9960; 0.9946 0.0039 0.5030; 0.1574 0.2517 0.5041; 0.9962 0.1672 0.7506; 0.1614 0.4135 0.7490; 0.9971 0.6681 0.2566; 0.1608 0.9195 0.2519; 0.9939 0.4972 0.5069; 0.9954 0.6668 0.7461; 0.1615 0.9192 0.7487; 0.3328 0.1700 0.2549; 0.5041 0.4130 0.2557; 0.5068 0.2498 0.5007; 0.5019 0.7514 0.9974; 0.5058 0.9206 0.2513; 0.5030 0.9152 0.7492; 0.8331 0.2495 0.9928; 0.6731 0.0006 0.5038; 0.8344 0.2499 0.5092; 0.6716 0.1640 0.7463; 0.8330 0.4159 0.7487; 0.6647 0.4986 0.9972; 0.8364 0.9135 0.2536; 0.6757 0.4995 0.5037; 0.8329 0.7489 0.5022; 0.6720 0.6676 0.7517; 0.8372 0.9173 0.7449", "Sc": "0.0014 0.1607 0.2476; 0.1647 0.4130 0.2514; 0.9957 0.4948 0.9919; 0.1576 0.7559 0.0016; 0.1572 0.7542 0.4985; 0.3321 0.9992 0.0054; 0.5033 0.2516 0.0017; 0.3337 0.0049 0.4878; 0.3304 0.1625 0.7442; 0.5066 0.4159 0.7448; 0.3344 0.4973 0.0032; 0.3347 0.6726 0.2492; 0.3328 0.4952 0.4972; 0.5094 0.7538 0.5045; 0.3306 0.6698 0.7538; 0.6730 0.9982 0.9945; 0.6693 0.1639 0.2565; 0.8319 0.4177 0.2516; 0.8333 0.7508 0.9967; 0.6671 0.6675 0.2477", "N": "0.9973 0.9908 0.1781; 0.1728 0.2426 0.1783; 0.9950 0.1671 0.4444; 0.1522 0.4134 0.4439; 0.9989 0.0037 0.6858; 0.1546 0.2517 0.6855; 0.9987 0.1675 0.9356; 0.1668 0.4055 0.9317; 0.0002 0.5094 0.1852; 0.1569 0.7555 0.1985; 0.9885 0.6586 0.4394; 0.1525 0.9266 0.4318; 0.9980 0.5002 0.6916; 0.1550 0.7554 0.6927; 0.9976 0.6637 0.9259; 0.1594 0.9258 0.9302; 0.3336 0.0017 0.2059; 0.4956 0.2496 0.1969; 0.3308 0.1845 0.4397; 0.5162 0.4132 0.4400; 0.3333 0.9868 0.6837; 0.5084 0.2422 0.6824; 0.3308 0.1678 0.9366; 0.5051 0.4197 0.9351; 0.3415 0.4962 0.2001; 0.5024 0.7628 0.1801; 0.3350 0.6709 0.4436; 0.5139 0.9237 0.4323; 0.3251 0.4960 0.6910; 0.5103 0.7509 0.6963; 0.3342 0.6719 0.9494; 0.5006 0.9119 0.9307; 0.6728 0.9933 0.1895; 0.8349 0.2497 0.1755; 0.6725 0.1652 0.4505; 0.8344 0.4117 0.4480; 0.6695 0.9980 0.6881; 0.8338 0.2504 0.6913; 0.6732 0.1683 0.9284; 0.8211 0.4113 0.9308; 0.6589 0.4957 0.1794; 0.8411 0.7530 0.1914; 0.6760 0.6608 0.4404; 0.8351 0.9154 0.4401; 0.6791 0.5070 0.6849; 0.8334 0.7522 0.6869; 0.6604 0.6618 0.9358; 0.8439 0.9191 0.9248"}}, "run_times": ["one phase's search with PET-MAD, and its r²SCAN+rVV10 relaxations in our DFT code, 2 runs (96 atoms): 163 to 249 s each on 4 vCPUs (AMD EPYC).", "one phase's r²SCAN+rVV10 relaxations in our DFT code as a clamped film, with starts and steps from PET-MAD (96 atoms): 113 s on 8 vCPUs (AMD EPYC).", "r²SCAN+rVV10 relaxations and responses to fields and strains, for 1 phase, in our DFT code (96 atoms): 126 s on one H200.", "the phases relaxed again in r²SCAN, in our DFT code, with steps from PET-MAD (96 atoms): 123 s on 8 vCPUs (AMD EPYC).", "r²SCAN relaxations and responses to fields and strains, for 1 phase, in our DFT code (96 atoms): 79 s on one H200.", "the phases relaxed again in PBEsol, in our DFT code, with steps from PET-MAD (96 atoms): 65 s on 8 vCPUs (AMD EPYC).", "PBEsol relaxations and responses to fields and strains, for 1 phase, in our DFT code (96 atoms): 71 s on one H200.", "the phases relaxed again in LDA, in our DFT code, with steps from PET-MAD (96 atoms): 91 s on 8 vCPUs (AMD EPYC).", "LDA relaxations and responses to fields and strains, for 1 phase, in our DFT code (96 atoms): 51 s on one H200.", "HSE06 single points in our DFT code, with a search for lower electronic states (96 atoms): 13 s on one H200."]}